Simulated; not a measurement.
{"formula": "Sc4RhInGa2", "space_group": "R-3m", "property": "plasma frequency and Fermi velocity", "method": {"name": "r²SCAN", "program": "The DFT code and BoltzTraP2 26.3.1", "known_error": "In our tests on 28 metals, its plasma frequencies missed the measured ones by 13% in the median and were mostly too high, most of all in the magnets Fe and FeSn, at 1.7 and 2.6 times the measured."}, "notes": ["BoltzTraP2 interpolated the bands from 2480 irreducible k-points. The sums over the Fermi surface are at 300 K, without spin–orbit coupling. The plasma frequency is Drude's, unscreened. All electrons are taken to have one mean free path λ, which isn't calculated. Correlations that make electrons heavier are left out."], "values": {"plasma_frequency_eV": 3.58, "rms_fermi_velocity_1e5_m_per_s": 4.56, "resistivity_times_mean_free_path_1e-16_ohm_m2": 18.6, "lowest_plasma_frequency_eV": 3.58, "highest_plasma_frequency_eV": 3.59, "resistivity_times_mean_free_path_along_best_axis_1e-16_ohm_m2": 18.5, "resistivity_times_mean_free_path_along_worst_axis_1e-16_ohm_m2": 18.8}, "structure": {"cell": {"a": 4.773, "c": 23.236}, "sites": [["Sc", "6c", 0, 0, 0.1169], ["Sc", "6c", 0, 0, 0.3699], ["Rh", "3a", 0, 0, 0], ["In", "3b", 0, 0, 0.5], ["Ga", "6c", 0, 0, 0.2487]], "relaxed_in": "r²SCAN", "starting_structure": "a calculated one from the Alexandria database"}, "ground_state": {"method": "r²SCAN", "program": "dft", "energy_above_hull_meV_per_atom": 74, "magnetic_order": "none"}, "notes_on_the_results": {"notes": ["The plasma frequency is 3.58 eV in the ab plane and 3.59 along c, with a root mean square of 3.58. On their own k-mesh, these sums have 0.45 states per eV and atom at the Fermi level.", "The resistivity times λ is 18.5 × 10⁻¹⁶ Ω m² in the ab plane and 18.8 along c, with a harmonic mean of 18.6."]}, "run_times": {"this_property": ["r²SCAN single point with band energies, 2 runs (8 atoms, 256 k-points): 15 s (bands at 58 k-points) and 19 s (bands at 144 k-points) on 4 vCPUs (AMD EPYC).", "r²SCAN single point with band energies, 8 runs (8 atoms, 256 k-points): from 9 s (bands at 320 k-points) to 21 s (bands at 1,240 k-points) on 16 vCPUs (AMD EPYC), summing to 1.8 min.", "BoltzTraP2, band interpolation and Boltzmann transport, 5 runs (8 atoms, 5 bands): from 4 s (58 irreducible k-points) to 31 s (2,480 irreducible k-points) on 4 vCPUs, summing to 50 s.", "Together these used 34 vCPU-minutes."]}}